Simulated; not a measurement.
{"fragment": "Ir(CH3C(O)CC(CH3)O)(acac)2", "formula": "IrC15H20O6", "abbreviations": {"acac": "acetylacetonate, C5H7O2"}, "face": "Ir(211)", "about": "Part of a network of reactions for the thermal atomic layer deposition of Ir on itself. The slab was cut from the crystal at rev-vdW-DF2's lattice (a = 3.859 Å), and is 8.5 Å thick, with its lowest 50% of atoms held. It has (111) terraces three atoms wide, between (100) steps. In rev-vdW-DF2's tests of this slab with Cl, CO and an adatom, a finer k-mesh than the energies' moved an energy of adsorption by up to 0.008 eV (0.4%), a wider cell (where the site was the same) by 0.009 eV (0.5%), and more held layers by 0.02 eV (1.2%), where the percentages are of those energies' mean size.", "method": "Plane-wave PAW DFT. rev-vdW-DF2 made the structures and vibrations, from starts that learned potentials proposed, and r²SCAN+rVV10, optB88-vdW and RPBE are single points on those structures. optB88-vdW is close kin to rev-vdW-DF2, so their agreement shows little, and RPBE has no dispersion, so it binds large fragments too weakly. A star marks what is adsorbed. Each fragment is alone in its cell on a clean face, where a film that grows is crowded and rough. Energies are electronic, with no zero-point energy unless they say so. The slab is Ir120, with its lowest 60 atoms held, in a cell of 1.82 nm² by 25 Å, with a dipole correction. Its k-mesh is 2×2 shifted for structures and 2×2 shifted for energies, which are extrapolated from a Gaussian smearing of 0.2 eV. Each energy had a search for lower electronic states. rev-vdW-DF2's also tested for a magnet, and the other methods have spin only where it found one. Free molecules and solids were relaxed in rev-vdW-DF2 too, in cells and meshes of their own, and each method has one cutoff for them and the slab. Atoms count as bonded within 1.22 times the sum of their covalent radii plus 0.1 Å, and hollows of different stacking aren't told apart. Wavenumbers are with the slab held still, so by the reduced mass the stretch of a bond to one of its atoms is too low, by up to about half where that atom is much the lighter.", "search": "The learned potential PET-MAD relaxed 112 starts, which were made by docking it at random sites. It then tried 96 changes to the lowest. Another learned potential relaxed 144 more starts. DFT relaxed 4 of the proposed structures.", "known_errors": ["Against 9 binding energies of H, O and small molecules on Ru, Rh and Ir, derived from measurements, the mean absolute error was 0.33 eV (29% of the mean size) in rev-vdW-DF2, 0.49 (43%) in r²SCAN+rVV10, 0.33 (29%) in optB88-vdW and 0.29 (25%) in RPBE. In rev-vdW-DF2, all of them were too strong. RPBE's error is mostly that of NH₃ and two alkanes, which it binds too weakly or not at all. In rev-vdW-DF2, 7 differences between them of over 0.2 eV (0.61 on average) were 25% off, and 100% had the right sign. So rev-vdW-DF2 missed our pass mark (0.2 eV and 25%, with differences under 50% off and 85% right in sign). Trends between faces are barely tested. No measured case had a halogen, a precursor or a large ligand, or was on Mo or a compound.", "In all 26 whole reactions that were checked against tabulated enthalpies (of metal halides, carbonyls and RuO₄), all four methods put the way from the gaseous precursor to the film too far uphill, by a mean 1.6 to 1.9 eV a molecule (47% to 57% of the mean size). Their spread doesn't show this error, and how it's shared among the steps is unknown.", "A random 75 early fragments were searched again, about three times as hard and from another seed. In rev-vdW-DF2 that found a state over 0.1 eV lower (3% of a mean formation energy) in 6 of them, by at most 0.8 eV. The larger ones among them had had about 50 to 65 starts on PET-MAD, where later ones have 112."], "first_starts_that_became_something_else_on_PET-MAD": {"Ir(CH3C(O)CC(CH3)O)(acac)* + acac*": 6, "Ir(CH3C(O)CHC(CH3)OC(C(CH3)(O))C(CH3)O)(acac)*": 2, "Ir(CH3C(O)CC(CH3)O)2(acac)* + H*": 2, "Ir(CH3C(O)CHC(CH2)O)(CH3C(O)CC(CH3)O)(acac)* + H*": 1, "others": 7}, "formation_energy_eV": {"reaction": "Ir(solid) + 15 CH4(g) + 6 H2O(g) → Ir(CH3C(O)CC(CH3)O)(acac)2* + 26 H2(g)", "rev-vdW-DF2": 13.21, "r²SCAN+rVV10": 14.36, "optB88-vdW": 12.6, "RPBE": 20.12, "range": "7.52 eV, 50% of their mean size (1.76 eV without RPBE)", "signs": "agree"}, "in_rev-vdW-DF2": {"bonded": "Ir to 1 Ir; C to 1 Ir (×4); O to 1 Ir (×2); C to 2 Ir", "bonds_to_the_slab_Å": {"Ir1–Ir(s)": [2.53], "C6–Ir(s)": [2.23], "C8–Ir(s)": [2.2], "C20–Ir(s)": [2.19], "O21–Ir(s)": [2.06], "C22–Ir(s)": [2.15], "O35–Ir(s)": [2.03], "C36–Ir(s)": [2.14, 2.24]}, "own_bonds_Å": {"C2–C6": 1.51, "Ir1–O7": 1.96, "C6–O7": 1.33, "C6–C8": 1.46, "C8–C10": 1.43, "C10–C11": 1.5, "Ir1–O15": 2.0, "C10–O15": 1.27, "C16–C20": 1.51, "C20–O21": 1.33, "C20–C22": 1.49, "C22–C24": 1.45, "C24–C25": 1.5, "Ir1–O29": 2.02, "C24–O29": 1.28, "C30–C34": 1.5, "C34–O35": 1.28, "C34–C36": 1.44, "C36–C37": 1.5, "C37–C38": 1.5, "Ir1–O42": 2.06, "C37–O42": 1.27}, "bader_charge_e": -0.68, "bader_charges_e": {"Ir1": 1.04, "C2": 0.02, "C6": 0.58, "O7": -1.02, "C8": -0.12, "C10": 0.77, "C11": 0.01, "O15": -1.04, "C16": 0.02, "C20": 0.59, "O21": -0.99, "C22": -0.13, "C24": 0.75, "C25": 0.03, "O29": -1.08, "C30": 0.01, "C34": 0.74, "O35": -1.05, "C36": -0.25, "C37": 0.8, "C38": 0.01, "O42": -1.09}, "work_function_eV": {"clean": 5.53, "with_it": 4.25}, "d_band_centre_of_the_bonded_atoms_when_clean_eV": -1.96, "largest_move_of_a_slab_atom_Å": 0.13, "wavenumbers_cm-1": "49 53 56 61 66 73 85 99 109 110 120 134 147 157 169 174 181 190 194 213 218 227 230 236 247 249 254 277 280 294 304 307 318 333 342 378 394 410 423 439 450 476 489 497 524 563 585 588 588 620 629 631 647 694 793 822 843 869 876 907 918 920 954 956 978 980 983 988 989 991 993 996 1009 1009 1128 1159 1184 1223 1253 1259 1271 1288 1323 1334 1339 1340 1344 1344 1349 1367 1380 1384 1385 1396 1398 1406 1406 1411 1412 1415 1421 1427 1434 1455 1461 1495 2861 2895 2933 2937 2939 2944 2951 2958 2986 2991 2994 2998 3006 3015 3026 3031 3035 3052 3053 3056", "poses_and_their_eV_above_it_on_the_structures_mesh": [["Ir to 1 Ir; C to 1 Ir (×4); O to 1 Ir (×2); C to 2 Ir", 0.0], ["Ir to 2 Ir; C to 1 Ir (×4); C to 2 Ir (×2); O to 1 Ir (×2)", 0.21], ["Ir to 2 Ir; C to 1 Ir (×5); O to 1 Ir (×3); C to 2 Ir", 0.25], ["Ir to 2 Ir; C to 1 Ir (×4); O to 1 Ir; C to 2 Ir", 0.38]], "structure_Å": "Ir1 0.00 0.00 2.47; C2 0.05 4.21 2.35; H3 -0.70 4.99 2.12; H4 0.95 4.42 1.76; H5 0.29 4.29 3.43; C6 -0.47 2.83 2.07; O7 0.45 1.89 2.29; C8 -1.90 2.58 2.20; H9 -2.53 3.47 2.30; C10 -2.53 1.39 2.71; C11 -3.99 1.42 3.02; H12 -4.54 1.86 2.18; H13 -4.17 2.05 3.90; H14 -4.36 0.40 3.21; O15 -1.92 0.30 2.95; C16 2.61 -5.06 2.24; H17 2.73 -4.93 3.33; H18 2.93 -6.07 1.96; H19 3.26 -4.33 1.73; C20 1.16 -4.83 1.90; O21 0.29 -5.81 2.12; C22 0.69 -3.41 1.95; H23 1.51 -2.67 1.97; C24 -0.44 -3.02 2.77; C25 -1.43 -3.99 3.35; H26 -2.23 -3.42 3.84; H27 -0.94 -4.65 4.09; H28 -1.85 -4.64 2.57; O29 -0.61 -1.81 3.13; C30 4.55 -1.15 3.78; H31 3.58 -1.67 3.84; H32 5.31 -1.73 4.32; H33 4.42 -0.17 4.26; C34 4.95 -1.02 2.33; O35 5.94 -1.76 1.99; C36 4.24 -0.18 1.39; C37 3.03 0.42 2.02; C38 3.16 1.71 2.78; H39 2.87 2.55 2.15; H40 2.51 1.71 3.66; H41 4.22 1.86 3.05; O42 1.98 -0.30 2.02; Ir(s) -0.76 -0.38 0.09; Ir(s) -1.36 2.36 0.08; Ir(s) 0.39 -5.74 0.06; Ir(s) -0.25 -3.08 0.04; Ir(s) 6.41 -1.76 0.02; Ir(s) 3.93 -0.87 -0.61; Ir(s) 5.67 0.95 0.09"}, "run_times": ["a search for a fragment's poses with the learned potential PET-MAD (162 atoms): 2,984 s on 16 vCPUs (Intel Xeon).", "relaxations with a learned potential, and not DFT (162 atoms): 43 s on one shared H100.", "rev-vdW-DF2 relaxation of a slab, 5 runs (120 to 162 atoms): 117 to 2,265 s each on 16 vCPUs (AMD EPYC, Intel Xeon).", "rev-vdW-DF2 single point on a slab, with a search for lower electronic states, 3 runs (120 to 162 atoms): 74 to 692 s each on 16 vCPUs (AMD EPYC).", "r²SCAN+rVV10 single point on a slab, with a search for lower electronic states, 2 runs (120 to 162 atoms): 290 to 294 s each on 16 vCPUs (AMD EPYC).", "optB88-vdW single point on a slab, with a search for lower electronic states, 2 runs (120 to 162 atoms): 98 to 106 s each on 16 vCPUs (AMD EPYC).", "RPBE single point on a slab, with a search for lower electronic states, 2 runs (120 to 162 atoms): 81 to 134 s each on 16 vCPUs (AMD EPYC, Intel Xeon).", "rev-vdW-DF2 force constants of an adsorbate by finite differences in the DFT code, 7 runs (162 atoms): 1,717 to 5,198 s each on 16 vCPUs (AMD EPYC, Intel Xeon)."]}